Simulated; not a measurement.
{"formula": "IrHCl4", "space_group": "C2/c", "property": "effective masses", "method": {"name": "r²SCAN+rVV10 without spin–orbit coupling or phonons, as the bare bands' conductivity masses, averaged over each edge's carriers at 300 K", "program": "The DFT code and BoltzTraP2 26.3.1"}, "notes": ["A carrier's mass is the harmonic mean over directions.", "The distance to the next band is the least at one k-point, among the states within 0.1 eV of the edge.", "Spin–orbit coupling on its heavy atoms can change the masses markedly.", "Coordinates of k are in the reciprocal axes of the conventional cell.", "The remaining notes are on the crystal's structure and ground state.", "In our tests on compounds of Rh, Ir, Pd, Pt or Au with oxygen or a halogen, the gap in r²SCAN+rVV10 was typically 30 to 50% narrower than HSE06's, which may itself be too wide."], "caution": "Some of these results are doubtful; see the notes after them.", "structure": {"cell": {"a": 5.486, "b": 16.433, "c": 6.117, "beta": 95.79}, "sites": [["Ir", "4e", 0, 0.0521, 0.25], ["H", "4e", 0, 0.6487, 0.25], ["Cl", "8f", 0.2327, 0.049, 0.5947], ["Cl", "8f", 0.2443, 0.1539, 0.1132]], "relaxed_in": "r²SCAN+rVV10", "starting_structure": "a calculated one from the Alexandria database"}, "values": {"electron_mass_mₑ": 2.2, "electron_masses_by_direction_mₑ": {"along [101]": 0.81, "at 6° from [10−1]": 16, "along b": 22}, "electron_mass_within_layers_mₑ": 1.6, "electron_density_of_states_mass_mₑ": 8.0, "effective_density_of_conduction_states_at_300_K_per_cm3": 5.7e+20, "conduction_bottom_at": "zone-boundary point k = (0, 1, 0)", "distance_to_the_next_conduction_band_eV": 0.0, "hole_mass_mₑ": 4.1, "hole_masses_by_direction_mₑ": {"at 15° from [10−1]": 1.7, "at 8° from [101]": 10, "along b": 24}, "hole_mass_within_layers_mₑ": 2.9, "hole_density_of_states_mass_mₑ": 7.3, "effective_density_of_valence_states_at_300_K_per_cm3": 5e+20, "valence_top_at": "near k = (0.53, 0.08, −0.03)", "distance_to_the_next_valence_band_eV": 0.04}, "ground_state": {"method": "r²SCAN+rVV10", "program": "dft", "energy_above_hull_meV_per_atom": 54, "magnetic_order": "none"}, "notes_on_the_results": {"notes": ["HSE06 puts the conduction bottom near k = (0.43, 0, −0.46), so the electrons' masses may differ from these."], "on_the_method": {"known_error": "We have no test on bands as narrow as its holes', whose masses depend strongly on the functional, and whose real carriers often hop as small polarons."}}, "run_times": {"this_property": ["r²SCAN+rVV10 single point with band energies, 5 runs (12 atoms, 36 k-points): from 9 s (bands at 74 k-points) to 15 s (bands at 320 k-points) on 16 vCPUs (Intel Xeon), summing to 57 s.", "r²SCAN+rVV10 single point with band energies (12 atoms, 36 k-points, bands at 1 k-point): 12 s on 4 vCPUs (Intel Xeon).", "BoltzTraP2, band interpolation and Boltzmann transport (12 atoms, 8 bands, 572 irreducible k-points): 7 s on 4 vCPUs (AMD EPYC).", "Together these used 16 vCPU-minutes."]}}